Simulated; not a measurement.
{"formula": "Y4In3Al", "space_group": "P4/mmm", "property": "plasma frequency and Fermi velocity", "method": {"name": "r²SCAN", "program": "The DFT code and BoltzTraP2 26.3.1", "known_error": "In our tests on 28 metals, its plasma frequencies missed the measured ones by 13% in the median and were mostly too high, most of all in the magnets Fe and FeSn, at 1.7 and 2.6 times the measured."}, "notes": ["BoltzTraP2 interpolated the bands from 1708 irreducible k-points. The sums over the Fermi surface are at 300 K, without spin–orbit coupling. The plasma frequency is Drude's, unscreened. All electrons are taken to have one mean free path λ, which isn't calculated. Correlations that make electrons heavier are left out."], "structure": {"cell": {"a": 3.695, "c": 15.059}, "sites": [["Y", "2g", 0, 0, 0.1287], ["Y", "2g", 0, 0, 0.3829], ["In", "1c", 0.5, 0.5, 0], ["In", "2h", 0.5, 0.5, 0.2558], ["Al", "1d", 0.5, 0.5, 0.5]], "relaxed_in": "r²SCAN", "starting_structure": "a calculated one from the Alexandria database"}, "values": {"plasma_frequency_eV": 3.5, "rms_fermi_velocity_1e5_m_per_s": 5.4, "resistivity_times_mean_free_path_1e-16_ohm_m2": 25.1, "lowest_plasma_frequency_eV": 2.88, "highest_plasma_frequency_eV": 3.77, "resistivity_times_mean_free_path_along_best_axis_1e-16_ohm_m2": 21.4, "resistivity_times_mean_free_path_along_worst_axis_1e-16_ohm_m2": 38.6}, "ground_state": {"method": "r²SCAN", "program": "dft", "energy_above_hull_meV_per_atom": 47, "magnetic_order": "none"}, "notes_on_the_results": {"notes": ["The plasma frequency is 3.77 eV in the ab plane and 2.88 along c, with a root mean square of 3.50. On their own k-mesh, these sums have 0.41 states per eV and atom at the Fermi level.", "The resistivity times λ is 21.4 × 10⁻¹⁶ Ω m² in the ab plane and 38.6 along c, with a harmonic mean of 25.1."]}, "run_times": {"this_property": ["r²SCAN single point with band energies, 2 runs (8 atoms, 256 k-points): 13 s (bands at 56 k-points) and 15 s (bands at 110 k-points) on 4 vCPUs (AMD EPYC).", "r²SCAN single point with band energies, 7 runs (8 atoms, 256 k-points): from 9 s (bands at 266 k-points) to 25 s (bands at 1,708 k-points) on 16 vCPUs (AMD EPYC), summing to 1.7 min.", "BoltzTraP2, band interpolation and Boltzmann transport, 5 runs (8 atoms, 8 bands): from 8 s (110 irreducible k-points) to 38 s (1,708 irreducible k-points) on 4 vCPUs (AMD EPYC), summing to 83 s.", "Together these used 34 vCPU-minutes."]}}